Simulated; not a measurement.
{"film": "amorphous In–Zn oxide (In:Zn = 2:1)", "defect": "one N in place of an O", "series": "N atoms in place of O in amorphous In–Zn oxide (In:Zn = 2:1), from site to site", "method": "Plane-wave PAW DFT in our DFT code, at the one k-point (¼, ¼, ¼) and at the film's own fixed lattice. r²SCAN found the structures, with the middle of a smooth cutoff at 330 eV in the searches and then at 540 eV. HSE06, DD-PBE0 and HISS are single points at those structures, at 510 eV. DD-PBE0 has 1/ε∞ = 0.246 of exact exchange, by the film's calculated ε∞, and HISS is a double range-separated hybrid. An even number of electrons was relaxed without spin, and then tested for a lower magnetic state in r²SCAN, but not in the hybrids. \"HSE06, relaxed\" is no single point, but has each structure converged again in HSE06. At each charge DFT relaxed starting structures about the site. Where a first round of those gave a form of the wanted sort, with an even number of electrons, a learned potential proposed more. The lowest form of that sort was taken, which needn't be the lowest in the cell. Where hops were searched, it then settled, step by step, into any lower minimum that it reaches with its charge kept, either over less than 0.2 eV or, if that minimum is no hop away, by a way no higher than its lowest hop. The film wasn't annealed about it. At −1 it's the ion N³⁻ at the chosen O's site, or within 2.5 Å of it. At 0 that N has one hole, and at +1 it's bonded to a neighbouring O, wherever the two then lie. A lone N with two holes, or one that is bonded to several O, wasn't searched. A single hole counts as trapped if two atoms have at least 0.45 of its spin in r²SCAN, by Hirshfeld's moments. r²SCAN tends to spread a hole, and to distort the film too little about it. It may find none where a hybrid would, and the hybrids' single points may bind one too weakly. That, or a missed form, would make the correlation energy U too low. A formation energy has the Fermi level at the same method's conduction edge, counts N from ½N₂ and O from ½O₂ at rest, and has Kumagai and Oba's correction for a charge's images. A level (q/q′) is the Fermi level at which those charges' lowest forms tie. Unless they say otherwise, levels are counted from the same method's conduction edge in the perfect cell, with its atoms at rest, so a positive one is in the band. The valence edge is that cell's highest filled level, and a level under it means that the holes would rather be in the band. Two charges' forms may lie at different places, and what is calculated from both then includes the energy of that move. The edges are from a 2×2×2 mesh through Γ. Electrons that spread over more than a quarter of the atoms are the band's, and give no value. Atoms' charges and spins, lengths and harmonic wavenumbers are r²SCAN's, the last with all but the defect's own atoms held. A free energy adds the ideal gases, those atoms' modes and an O₂'s spin states, less the chosen O's three modes for each O of the film that those atoms include or replace, and no other change in the film's vibrations or edges. To see whether the glass itself had relaxed, each of r²SCAN's forms was undone and relaxed, which can miss a gain. A form one hop away wasn't, and may include one. It's the end of a hop that was recorded, and others may end lower. In, Ga and Zn count as bonded to O, F or N within 2.65, 2.35 and 2.5 Å, and to Cl within 0.35 more. Two anions are bonded within 2.1 Å, or 2.3 with Cl. A metal's count of O leaves out an added O₂. Its bond to O is broken or made if it passes that length by 0.15 Å on both sides. Coordinates are in Å from the middle of the defect's anions, or from the O that has most of a lone hole, as are a form's distances to the chosen site and to other forms. The film's change leaves out any atom that is added or taken out, with its bonds.", "film's_making": "The film is modelled by 8 cubic, periodic and stoichiometric cells of 168 atoms, with no surface and no hydrogen of their own. A learned potential cooled each from a melt, at 30 K/ps from 1,900 to 700 K, at no pressure. Most compositions were cooled more slowly, but those like this one then tend to crystallise. r²SCAN relaxed the cells to zero pressure, though a cube keeps a shear stress of about 1 GPa, and aged them: it put a vacancy (neutral, and +2) or a proton at each O, or a hydride beside each metal atom, relaxed, undid that and relaxed again, and kept any form that was over 0.04 eV lower with no O–O or metal–metal bond. A wider search can still find lower ones. A sputtered or ALD film isn't made so, and its structure may differ.", "known_errors": "At 30 sites of ten such defects in three compositions, r²SCAN's search was repeated with up to twice the starts and other random shakes. Of their 55 forms, 51 kept their energy within 0.05 eV. The other four differed by 0.3 to 0.5 eV (20 to 35% of r²SCAN's mean gap), two each way, so a search can miss a lower form. In cells four times as large, relaxed again in r²SCAN at the lower cutoff and with no new search, 55 formation energies moved by 0.13 eV, and 39 levels by 0.12 (root mean squares; both about 9% of that gap). Those of charged added O, of two holes and of two trapped electrons moved by up to 0.5. At the same structures, 16 r²SCAN levels differed in VASP by 0.04 eV, and 47 formation energies by 0.08 (root mean squares; 3 and 6% of that gap). From each method's conduction edge, 27 two-electron levels of added O, and of N, F or Cl in an O's place, lay on average 0.60 eV higher in r²SCAN than in the RPA with G₀W₀'s edge, and 0.42 higher in HSE06 (20 and 14% of G₀W₀'s gap). DD-PBE0's and HISS's differed from the RPA's by 2 and 4% of it (root mean squares).", "lab_check": "No energy or level of this defect in an amorphous film was compared with a measurement, so those and their trends with composition are unchecked. In crystals, the enthalpies of making Zn₃N₂, GaN and InN from their metals' oxides and N₂, with O₂ given off, were compared with measured ones, at 298 K and with r²SCAN's harmonic modes. HSE06's were 8% too low (0.39 eV for each N; a root mean square), which misses our bar of 0.2 eV, DD-PBE0's 8%, r²SCAN's 6% and HISS's 3%. HSE06's changes between metals were off by 22% of the measured changes, within our bar of 50%. In crystalline ZnO, the (0/−1) level's depth under the conduction edge was compared with a measured optical threshold. HSE06's was 45% too shallow (0.95 eV), which misses our bar of 0.3 eV, r²SCAN's 72%, DD-PBE0's 30% and HISS's 27%, though a threshold can overstate a level's depth. There HSE06 puts most of the neutral form's hole on N, as is observed. The level's change between oxides is unchecked. HSE06's gap of amorphous InGaZnO₄ is 21% under measured ones, and DD-PBE0's and HISS's are 8 to 9% over.", "cell": {"atoms": "In48 Zn24 O96", "side_Å": 13.05, "film's_density_g/cm³": 6.48}, "site": "cell 1, site 108 (In2Zn2), an O that was chosen at random, apart from its cell's others", "that_O_in_the_perfect_film": {"its_metals_(and_how_many_O_each_has)": "Zn at 1.96 Å (4 O), Zn at 2.04 Å (4 O), In at 2.13 Å (5 O), In at 2.20 Å (5 O)", "Bader_charge_e": -1.29, "electron's_potential_energy_over_the_mean_at_O_eV": -0.21, "atoms_within_3.5_Å_of_it_xyz": "O 0.00 0.00 0.00; Zn -1.69 0.99 -0.06; Zn 0.09 -1.12 1.71; In 0.52 -1.32 -1.59; In 1.81 1.24 -0.12; O 2.39 -0.48 -1.22; O 1.07 2.38 1.41; O 1.74 -2.12 1.34; O -1.11 2.60 -1.20; O -1.57 -2.16 1.53; O -1.57 2.23 1.48; O -1.32 -2.38 -1.58; O -3.15 -0.24 0.36; Zn -2.62 -2.03 -0.23; Zn -0.31 1.66 2.89; O -0.44 -0.22 3.35; Zn -0.36 3.44 0.49"}, "cell's_gap_eV": {"r²SCAN": 0.94, "HSE06": 1.98, "DD-PBE0": 2.62, "HISS": 2.84, "HSE06, relaxed": 2.05}, "calculated_static_permittivity_in_the_correction": 14.2, "charges": [{"charge": "+1", "starting_structures": "33", "it_is": "N bonded to an O", "bonds": ["O–N at 1.549 Å"], "its_anions": [{"atom": "O", "its_metals_(and_how_many_O_each_has)": "Zn at 1.90 Å (4 O), Zn at 2.07 Å (4 O), Zn at 2.32 Å (4 O)", "Bader_charge_e": -0.88}, {"atom": "N", "its_metals_(and_how_many_O_each_has)": "Zn at 1.92 Å (4 O), In at 2.19 Å (4 O), In at 2.20 Å (4 O)", "Bader_charge_e": -0.92}], "from_the_chosen_site_Å": 1.84, "film's_change": {"furthest_move": "O by 0.66 Å", "move_over_0.5_Å": "2 O", "bonds_broken": "1 In–O and 1 Zn–O", "bonds_made": "1 Zn–O"}, "atoms_within_3.5_Å_xyz": "O -0.21 0.70 -0.25; N 0.21 -0.70 0.25; Zn -1.56 -0.70 1.00; Zn 0.96 1.26 -1.63; Zn 0.02 1.87 1.45; In 2.23 -0.18 0.88; O -1.28 0.73 2.37; In 0.82 -2.57 -0.73; O 1.44 0.91 2.45; O 2.58 1.45 -0.41; O -3.02 -0.07 -0.67; O 2.72 -2.02 -0.11; O -1.33 0.27 -3.15; O 1.76 0.00 -2.95", "its_own_atoms'_wavenumbers_cm⁻¹": [749, 591, 528, 440, 324, 222], "highest_filled_Kohn–Sham_level,_where_it's_over_the_valence_edge_and_lies_at_the_defect,_from_the_conduction_edge_eV": {"r²SCAN": -0.52, "HSE06": -1.43, "DD-PBE0": -2.08, "HISS": -2.26, "HSE06, relaxed": -1.41}, "formation_energy_eV": {"r²SCAN": 5.52, "HSE06": 5.51, "DD-PBE0": 5.81, "HISS": 6.01, "HSE06, relaxed": 5.54}, "of_which_the_images'_correction_in_r²SCAN_eV": 0.08, "to_add_for_a_free_energy_eV": {"against": "1 bar of N₂ and 0.2 bar of O₂"}}, {"charge": "0", "starting_structures": "8, of which 1 shared their charge with a band, or had no bond to hold it", "its_anions": [{"atom": "N", "its_metals_(and_how_many_O_each_has)": "Zn at 1.99 Å (3 O), Zn at 2.00 Å (3 O), In at 2.13 Å (4 O), In at 2.18 Å (4 O)", "Bader_charge_e": -1.29, "spin": 0.49}], "atoms_with_at_least_0.1_of_the_hole's_spin": [{"atom": "N", "its_metals_(and_how_many_O_each_has)": "Zn at 1.99 Å (3 O), Zn at 2.00 Å (3 O), In at 2.13 Å (4 O), In at 2.18 Å (4 O)", "Bader_charge_e": -1.29, "spin": 0.49, "is_the_defect's_own_atom": true}, {"atom": "O", "its_metals_(and_how_many_O_each_has)": "In at 2.11 Å (4 O), In at 2.14 Å (6 O), In at 2.15 Å (4 O)", "Bader_charge_e": -1.16, "spin": 0.24, "from_the_first_Å": 2.63, "is_the_defect's_own_atom": false}], "from_the_chosen_site_Å": 0.03, "film's_change": {"furthest_move": "O by 0.11 Å"}, "atoms_within_3.5_Å_xyz": "N 0.00 0.00 0.00; Zn 0.06 -1.10 1.66; Zn -1.71 1.02 -0.16; In 0.42 -1.33 -1.61; In 1.75 1.30 -0.09; O 2.30 -0.46 -1.19; O 1.05 2.49 1.43; O -1.58 2.20 1.45; O 1.72 -2.16 1.36; O -1.60 -2.17 1.53; O -1.16 2.65 -1.22; O -3.13 -0.23 0.30; O -1.39 -2.45 -1.62; Zn -0.31 1.65 2.88; Zn -2.64 -2.05 -0.24; O -0.44 -0.23 3.35", "formation_energy_eV": {"r²SCAN": 4.8, "HSE06": 4.98, "DD-PBE0": 4.99, "HISS": 5.21, "HSE06, relaxed": 4.96}}, {"charge": "−1", "starting_structures": "25", "it_is": "a nitride ion", "its_anions": [{"atom": "N", "its_metals_(and_how_many_O_each_has)": "Zn at 1.91 Å (3 O), Zn at 1.98 Å (3 O), In at 2.08 Å (4 O), In at 2.11 Å (4 O)", "Bader_charge_e": -1.52}], "from_the_chosen_site_Å": 0.05, "film's_change": {"furthest_move": "O by 0.20 Å", "bonds_made": "1 In–O"}, "atoms_within_3.5_Å_xyz": "N 0.00 0.00 0.00; Zn -1.65 0.97 -0.02; Zn 0.05 -1.08 1.65; In 0.47 -1.33 -1.53; In 1.75 1.18 -0.10; O 2.47 -0.64 -1.23; O 1.07 2.44 1.44; O 1.72 -2.18 1.40; O -1.60 -2.18 1.57; O -1.16 2.67 -1.18; O -1.58 2.26 1.51; O -3.19 -0.24 0.42; O -1.38 -2.47 -1.57; Zn -2.62 -2.02 -0.20; Zn -0.30 1.65 2.88; O -0.46 -0.23 3.37; Zn -0.37 3.44 0.50", "its_own_atoms'_wavenumbers_cm⁻¹": [678, 553, 506], "highest_filled_Kohn–Sham_level,_where_it's_over_the_valence_edge_and_lies_at_the_defect,_from_the_conduction_edge_eV": {"r²SCAN": -0.36, "HSE06": -1.27, "DD-PBE0": -1.91, "HISS": -2.04, "HSE06, relaxed": -1.36}, "formation_energy_eV": {"r²SCAN": 4.49, "HSE06": 4.29, "DD-PBE0": 4.01, "HISS": 4.09, "HSE06, relaxed": 4.23}, "of_which_the_images'_correction_in_r²SCAN_eV": 0.12, "to_add_for_a_free_energy_eV": {"against": "1 bar of N₂ and 0.2 bar of O₂", "100 °C": -0.04}}], "between_the_charges'_forms_in_r²SCAN_Å": {"+1 and 0": 1.8, "+1 and −1": 1.8, "0 and −1": 0.0}, "levels_from_the_conduction_edge_eV": {"(+1/−1)": {"r²SCAN": -0.51, "HSE06": -0.61, "DD-PBE0": -0.9, "HISS": -0.96, "HSE06, relaxed": -0.66}, "(+1/0)": {"r²SCAN": -0.72, "HSE06": -0.53, "DD-PBE0": -0.82, "HISS": -0.8, "HSE06, relaxed": -0.58}, "(0/−1)": {"r²SCAN": -0.31, "HSE06": -0.69, "DD-PBE0": -0.98, "HISS": -1.12, "HSE06, relaxed": -0.74}}, "those_levels_over_the_valence_edge_eV": {"(+1/−1)": {"r²SCAN": 0.43, "HSE06": 1.37, "DD-PBE0": 1.72, "HISS": 1.88, "HSE06, relaxed": 1.39}, "(+1/0)": {"r²SCAN": 0.22, "HSE06": 1.45, "DD-PBE0": 1.8, "HISS": 2.03, "HSE06, relaxed": 1.47}, "(0/−1)": {"r²SCAN": 0.63, "HSE06": 1.28, "DD-PBE0": 1.64, "HISS": 1.72, "HSE06, relaxed": 1.31}}, "correlation_energy_U,_the_second_electron's_level_less_the_first's_eV": {"r²SCAN": 0.41, "HSE06": -0.16, "DD-PBE0": -0.16, "HISS": -0.31, "HSE06, relaxed": -0.16}, "stablest_of_these_charges_at_the_conduction_edge,_before_any_hop": {"r²SCAN": "−1", "HSE06": "−1", "DD-PBE0": "−1", "HISS": "−1", "HSE06, relaxed": "−1"}, "those_methods_agree_on_it": true, "formation_energy_of_this_site's_bare_vacancy,_before_any_settling_elsewhere,_by_charge_eV": {"+2": {"r²SCAN": 2.49, "HSE06": 2.67, "DD-PBE0": 3.26, "HISS": 3.74}, "0": {"r²SCAN": 3.58, "HSE06": 3.3, "DD-PBE0": 3.32, "HISS": 3.7, "HSE06, relaxed": 3.31}}, "energy_of_filling_it_from_½N₂,_with_electrons_at_the_conduction_edge_eV": {"from charge 0 to −1": {"r²SCAN": 0.92, "HSE06": 0.98, "DD-PBE0": 0.69, "HISS": 0.39, "HSE06, relaxed": 0.92}, "from charge +2 to −1": {"r²SCAN": 2.01, "HSE06": 1.62, "DD-PBE0": 0.75, "HISS": 0.35}}, "note_on_the_runs": "A run of rough relaxations has up to four, with the time of all and the steps of the longest.", "run_times": ["rough r²SCAN relaxations of a search, in our DFT code, 28 runs (168 atoms): 58 to 1,197 s each on 4 vCPUs (AMD EPYC, Intel Xeon).", "relaxations with a learned potential, and not DFT, 2 runs (168 atoms): 5 to 7 s each on one shared H100.", "r²SCAN relaxation and single point, in our DFT code, 4 runs (168 atoms): 217 to 617 s each on 8 vCPUs (AMD EPYC, Intel Xeon).", "single points in HSE06, DD-PBE0, HISS, with the search for lower states, in our DFT code, 3 runs (168 atoms): 61 to 204 s each on one H100.", "HSE06 relaxation and single point, in our DFT code, 3 runs (168 atoms): 22 to 73 s each on one H100.", "r²SCAN force constants by finite differences, in our DFT code, 3 runs (168 atoms): 168 to 713 s each on 8 vCPUs (AMD EPYC, Intel Xeon).", "the molecule N₂ in each method, with its modes, in our DFT code (2 atoms): 221 s on 8 vCPUs (AMD EPYC 9755).", "the molecule O₂ in each method, in our DFT code (2 atoms): 246 s on 8 vCPUs (AMD EPYC).", "single points in HSE06, DD-PBE0, HISS, with the search for lower states, in our DFT code (168 atoms): 57 s on one H200.", "HSE06 relaxation and single point, in our DFT code (168 atoms): 25 s on one H200.", "single points in r²SCAN, HSE06, DD-PBE0, HISS, with the search for lower states, in our DFT code (168 atoms): 126 s on one H200.", "single points in HSE06, with the search for lower states, in our DFT code (168 atoms): 40 s on one H200."]}